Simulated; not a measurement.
{"formula": "Li2SO4", "space_group": "P2_1/c", "property": "spin–orbit splittings at the band edges", "method": {"name": "r²SCAN with spin–orbit coupling", "program": "dft", "known_error": "In our tests on 11 semiconductors with no atom heavier than tellurium, r²SCAN's split-off energies were typically 5% under the measured ones (in Carrier and Wei, arXiv:cond-mat/0403409), while its gaps are usually too narrow, and its spin splittings have had only one test against measurement (Sakano et al., arXiv:1205.3005)."}, "notes": ["The bands, and so the gap, were made self-consistent with spin–orbit coupling, with no atom moved.", "The crystal has an inversion, which with time reversal keeps every level twofold, so no band's spins are split.", "Coordinates of k are in the reciprocal axes of the conventional cell.", "The remaining notes are on the crystal's structure and ground state.", "The gap in r²SCAN is typically 20 to 30% too narrow, by our tests."], "caution": "The crystal's structure or ground state is in some doubt; see the notes after the results.", "values": {"r²SCAN_gap_without_the_coupling_eV": 6.93, "r²SCAN_gap_with_the_coupling_eV": 6.93, "valence_top_at": "near k = (0.42, 0, 0.08)", "conduction_bottom_at": "Γ", "valence_spin_splitting_meV": 0, "valence_spin_splitting_coefficient_α_eV_Å": 0, "conduction_spin_splitting_meV": 0, "conduction_spin_splitting_coefficient_α_eV_Å": 0}, "structure": {"cell": {"a": 8.441, "b": 4.949, "c": 8.208, "beta": 107.82}, "sites": [["Li", "4e", 0.1199, 0.0708, 0.2998], ["Li", "4e", 0.3713, 0.0762, 0.0621], ["S", "4e", 0.248, 0.5649, 0.1866], ["O", "4e", 0.1003, 0.0521, 0.7224], ["O", "4e", 0.2247, 0.6409, 0.6577], ["O", "4e", 0.2718, 0.0646, 0.5335], ["O", "4e", 0.3948, 0.5089, 0.3361]], "relaxed_in": "r²SCAN", "starting_structure": "a measured one from the Crystallography Open Database"}, "ground_state": {"method": "r²SCAN", "program": "dft", "energy_above_hull_meV_per_atom": 0, "magnetic_order": "none"}, "notes_on_the_results": {"notes": ["Without the coupling, neither edge is a threefold level that lies clear of the other bands, so no split-off energy is given.", "The remaining notes are on the crystal's structure and ground state.", "Only estimates put some other structures of this formula higher, so one may still be lower. They rest partly on a stored DFT result in the DFT code's r²SCAN+rVV10, shifted by a fit to the scale of the DFT code's r²SCAN, and partly on a structure that a learned potential relaxed, and DFT didn't."]}, "run_times": {"this_property": ["r²SCAN+SOC single point with band energies (28 atoms, 32 k-points, with a search for the band edges over many further k-points): 14 s on 16 vCPUs (AMD EPYC)."]}}